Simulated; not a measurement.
{"formula": "InIr2Te3", "space_group": "P-3m1", "property": "optical response and colour of a metal", "method": {"name": "r²SCAN+rVV10", "program": "dft", "known_error": "In our tests on 21 metals, its reflectance near 633 nm missed the measured one by 4 percentage points in the median, but by 19 to 28 in copper, TiN and AuAl₂, and in an earlier test by 38 in VN."}, "notes": ["The spectrum is that of independent particles, without local fields or spin–orbit coupling. The free electrons' damping isn't calculated, but taken as 0.1 eV. The transitions between bands are smeared by 0.1 eV, and their lifetimes, which would smooth peaks and dips, are left out.", "A reflectance is a flat surface's at normal incidence, and the colour is that of its mirror reflection in daylight. They and ε are means over polarisations. The film is free-standing and has that mean ε, and the sunlight is AM1.5G. The sphere is far smaller than the wavelength, and a value for a range is a mean over photon energy.", "The lowest plasmon is taken as the first energy at which ε₁ rises through zero with an ε₂ under 2, or under 5 if that zero is sharp. The strongest peak of energy loss can lie far higher. Over 8 eV ε₁ often grazes zero, so the plasmon can be many eV wide, and another zero could have counted. Its energy hasn't been tested against measurement."], "values": {"unscreened_plasma_energy_of_free_electrons_eV": 3.23, "least_unscreened_plasma_energy_over_polarisations_eV": 2.55, "polarisation_of_plasmon_and_onset": "across c", "lowest_plasmon_eV": 19.06, "interband_onset_eV": null, "reflectance_percent": {"450 nm": 48, "550 nm": 48, "633 nm": 48, "650 nm": 48}, "permittivity_at_633_nm": {"ε1": 2.3, "ε2": 18}, "interband_ε2": {"0.5 eV": 52, "0.75 eV": 46, "1 eV": 32, "1.25 eV": 20, "1.5 eV": 19, "2 eV": 18, "3 eV": 14, "5 eV": 8.3}, "colour_CIELAB": {"L*": 75, "a*": 1, "b*": 0, "C*": 1}, "sunlight_absorbed_by_an_opaque_piece_percent": 47, "daylight_through_a_10_nm_film_percent": 27, "width_of_hyperbolic_range_eV": 0.0, "absorption_of_a_small_sphere_in_water_um2_per_um3": {"400 to 700 nm": 14, "700 to 1350 nm": 6.8}, "mean_interband_ε2_from_800_to_2500_nm": 32}, "structure": {"cell": {"a": 7.739, "c": 5.512}, "sites": [["In", "2d", "1/3", "2/3", 0.2866], ["Ir", "1a", 0, 0, 0], ["Ir", "3e", 0.5, 0, 0], ["Te", "6i", 0.1706, 0.8294, 0.7465]], "relaxed_in": "r²SCAN+rVV10", "starting_structure": "a calculated one from the Alexandria database"}, "ground_state": {"method": "r²SCAN+rVV10", "program": "dft", "energy_above_hull_meV_per_atom": 112, "magnetic_order": "none"}, "notes_on_the_results": {"notes": ["The free electrons' plasma energy is 3.23 eV (3.5 across c and 2.5 along c). The plasmon is given for light polarised across c, where the crystal conducts best. That polarisation's ε₁ first rises through zero at 1.39 eV, but with an ε₂ of 21 that is too damped to count as a plasmon. The lowest zero that is sharp, or has little loss, is the plasmon at 19.06 eV.", "For light polarised across c, the ε₂ of the transitions between bands is already over 1 at 0.3 eV, the lowest energy that is looked at, so no onset is given. A clear window, in which it stays under 1 just above the plasmon, is looked for only where the plasmon lies under 5 eV.", "At 633 nm, by axis, ε is 0.76 + 23i across c and 5.5 + 9.1i along c. Depending on the polarisation, it reflects 55% across c and 34% along c, a contrast of 21 points.", "The absorption of a small sphere of it in water has no strong, clear peak between 0.5 and 5 eV, but rises to 61 μm² per μm³ by 5 eV. The sphere's plasmon needs ε₁ near −3.5 and a small ε₂.", "From 2.64 eV to 5.40 eV, ε₁ is negative for one polarisation and positive for another, and that is the widest of several such stretches. But to count as hyperbolic it has to be larger in size than ε₂ in both, and no such range is 0.05 eV wide. Within that stretch it comes nearest at 3.56 eV, where ε is −3.1 + 11i across c and 3.6 + 11i along c."]}, "run_times": {"this_property": ["r²SCAN+rVV10 single point with independent-particle optics (12 atoms, 243 k-points, 196 bands, k·p interpolation between the k-points): 2.5 min on 4 vCPUs (Intel Xeon)."]}}